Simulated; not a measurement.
{"material": "amorphous SiO₂/largely crystalline HfO₂ with an oxide layer of 50% Li and 50% Ti", "family": "dipole layers between amorphous silica and largely crystalline hafnia", "design": {"dopant": "Li", "codopant": "Ti", "share": 50}, "added_cations_1e14_per_cm2": {"Li": 3.63, "Ti": 3.63}, "method": "Learned potentials made this structure. NEP89 quenched the two films, and PET-MAD relaxed them, and then, with every mass set to 25 u, melted the middle of the stack at 5000 K, held it at 3200 K for 4.5 ps, cooled it to 1400 K in 9 ps and then to 100 K, and relaxed it. r²SCAN at 500 eV (PAW, Γ point, dipole correction) then relaxed it for up to 12 steps, towards 0.12 eV/Å. Atoms tagged 0 stayed where the potentials put them, and those tagged 2 moved as one body. The undoped stacks' and crystalline oxides' values were calculated beforehand in the DFT code, with the same PAW files. A threshold shift is the vacuum step of a blank, which is the same stack with a layer of HfO₂, less this stack's.", "check_against_measurements": "This method missed its check: for six elements, differences between mean shifts were 0.32 V off, where 0.25 was allowed and predicting no change gives 0.44. That supports a large change's direction, and not its size. The other quantities are unchecked. No measured shift was compared for Li. Measured with Ti alone, in other stacks: about +0.25 V for 1 nm of its oxide (Maeng et al., Applied Physics Letters 96, 082905, 2010).", "limits": "There is no silicon channel, gate metal or fixed charge, and the layer was put at the interface by hand. The potentials have no explicit long-range electrostatics. PET-MAD's energies favour large dipoles more than r²SCAN's do, so it probably exaggerates differences between layers. The slab's free faces can set its gap. The melt's height is fixed by an assumed volume for each oxide, which the added thickness mostly repeats.", "note": "This is one small glass. Its step scatters from glass to glass by 0.6 to 1.2 V, depending on the layer, so only the mean of many is a prediction. A state's shares are as the DFT code divides it among the atoms, and another division would give other shares.", "zero_of_the_shifts": "The blank only adds HfO₂ to HfO₂, which should shift nothing, yet its vacuum step lies 0.26 ± 0.05 V from that of the stack with no layer, for an unknown cause. So the zero of these shifts is unsure by about that much, and those from the blank were mostly more negative than the measured ones.", "threshold_shift_of_all_cells_V": {"mean": -0.652, "standard_error": 0.075, "cells": 128, "mean_from_the_stack_with_no_layer": -0.387}, "r2SCAN": {"vacuum_step_hafnia_less_silica_eV": -1.23, "slab_gap_eV": 3.561, "highest_filled_state_shares": {"O": 0.95, "Si": 0.0, "Hf": 0.04, "Li": 0.0, "Ti": 0.0}, "lowest_empty_state_shares": {"O": 0.21, "Si": 0.02, "Hf": 0.0, "Li": 0.01, "Ti": 0.76}, "threshold_shift_V": -0.378, "largest_force_left_eV_per_angstrom": 0.115, "dopants": {"Li": {"effective_coordination_number": 3.35, "oxygen_bond_angstrom": 1.973, "share_of_its_oxygens_on_Si": 0.27, "share_of_its_oxygens_on_Hf": 0.73}, "Ti": {"effective_coordination_number": 4.24, "oxygen_bond_angstrom": 1.846, "share_of_its_oxygens_on_Si": 0.39, "share_of_its_oxygens_on_Hf": 0.61}}, "Si_O_Si_bridges": 42, "oxygens_on_one_Si": 12, "O_O_bonds": 0}, "structure_from_the_learned_potentials": {"cell_angstrom": [10.5, 10.5, 28.0], "elements": "O O O Si O Si O Si O O O Si Si O Si O Si O O Si O O O Si Si O O O Si Si O Si O Si O Si O Si O Si O O Si O Si O O O O Si O O O O O O O O O O Si O Si O Si O O O O O Si O Hf Hf O Hf O O O O O O Hf O Hf Hf O Hf O Hf O O O O O Hf Hf Hf O O Hf O Hf O O O O Hf Hf O O O Hf O O O Hf O O Hf O O O Hf O O O O O O Hf O Hf O O O Hf O O Hf O O Hf O Li O O O O O Ti O O O Li Li Ti O Li Ti Ti O", "tags": "111010011010001111101001000000111001010101100100101101010011110010001110222112122122121111221112111212121121212122121122212221212111212212121221111111111111111111", "positions_angstrom": [[2.441, 5.902, 9.893], [4.506, 0.234, 9.707], [1.935, 10.162, 10.094], [3.048, 6.274, 8.407], [5.661, 5.668, 9.606], [3.704, 4.766, 5.942], [3.866, 1.414, 7.452], [1.382, 8.33, 12.726], [9.916, 9.589, 9.65], [5.513, 8.206, 5.327], [6.502, 4.745, 11.908], [8.765, 9.824, 6.26], [5.03, 0.634, 8.269], [2.208, 0.648, 5.503], [4.362, 5.598, 15.065], [5.238, 10.027, 12.049], [5.623, 7.166, 8.972], [7.915, 9.163, 11.498], [8.463, 1.559, 9.792], [8.962, 6.721, 6.451], [4.171, 5.957, 11.775], [8.94, 5.704, 7.731], [10.147, 10.12, 5.415], [2.573, 5.772, 11.52], [7.987, 1.631, 8.246], [7.657, 6.452, 5.48], [0.04, 3.918, 8.888], [5.44, 9.821, 7.378], [5.764, 9.775, 5.77], [8.961, 4.293, 8.527], [7.061, 0.732, 19.258], [6.327, 8.834, 11.628], [0.459, 1.362, 8.723], [3.611, 1.467, 5.852], [2.461, 5.691, 5.339], [5.241, 5.007, 11.012], [8.666, 0.412, 7.45], [9.173, 1.843, 11.198], [1.766, 6.825, 7.586], [0.742, 10.291, 8.999], [6.324, 6.992, 7.524], [8.353, 4.51, 10.051], [3.115, 3.033, 11.074], [6.371, 1.542, 8.319], [6.106, 6.777, 5.919], [9.652, 0.475, 11.907], [8.414, 3.063, 7.597], [5.112, 5.533, 5.516], [2.833, 8.996, 12.312], [1.471, 6.856, 5.977], [6.066, 8.204, 10.129], [0.153, 2.552, 11.033], [4.819, 0.511, 5.175], [2.279, 4.188, 11.886], [8.879, 8.308, 6.856], [4.602, 3.528, 10.772], [3.632, 4.993, 7.562], [3.628, 3.132, 5.529], [1.67, 6.723, 12.462], [8.723, 5.277, 12.843], [9.459, 9.502, 11.213], [6.023, 7.896, 12.916], [1.202, 9.896, 5.922], [1.726, 8.403, 5.442], [8.055, 4.404, 11.688], [1.096, 9.805, 7.526], [4.09, 7.516, 8.605], [7.354, 10.024, 5.443], [8.253, 2.808, 12.057], [2.38, 2.842, 9.652], [0.795, 2.695, 9.523], [10.402, 6.494, 5.709], [4.174, 9.293, 22.391], [9.43, 9.288, 22.403], [5.32, 0.54, 22.825], [5.832, 7.268, 17.333], [8.53, 0.13, 14.573], [0.394, 2.288, 21.006], [5.339, 8.531, 15.663], [5.646, 5.792, 21.006], [5.316, 4.042, 22.82], [2.68, 10.058, 16.994], [4.17, 5.789, 22.39], [8.176, 2.288, 20.82], [4.724, 10.458, 16.588], [1.511, 0.54, 21.288], [6.81, 3.924, 19.24], [0.932, 9.48, 18.078], [1.592, 0.651, 19.176], [8.188, 5.292, 18.69], [0.397, 9.289, 21.008], [8.172, 5.791, 20.819], [5.679, 9.366, 17.992], [9.145, 7.02, 15.1], [3.311, 4.398, 14.754], [1.506, 7.538, 21.284], [1.517, 3.78, 15.425], [2.696, 2.202, 18.565], [7.126, 7.451, 19.108], [2.88, 0.544, 22.764], [1.751, 0.312, 15.23], [0.073, 7.534, 22.818], [2.791, 6.057, 18.47], [5.316, 7.54, 22.821], [4.428, 7.156, 18.769], [7.283, 5.81, 16.933], [8.134, 0.54, 22.781], [7.963, 5.238, 14.764], [4.171, 2.289, 22.393], [8.069, 1.669, 17.074], [2.919, 5.786, 20.801], [2.294, 4.117, 19.072], [1.508, 4.038, 21.286], [2.925, 9.3, 20.803], [0.994, 9.145, 14.115], [5.651, 9.292, 21.011], [9.426, 9.033, 15.423], [1.698, 5.542, 16.765], [2.877, 4.041, 22.759], [9.428, 2.285, 22.403], [0.391, 5.787, 21.003], [1.652, 7.674, 19.037], [8.131, 7.54, 22.776], [6.762, 4.04, 21.302], [0.073, 4.036, 22.82], [4.434, 1.535, 17.943], [2.924, 2.287, 20.802], [0.159, 0.012, 16.356], [2.877, 7.542, 22.753], [9.795, 6.334, 18.073], [7.727, 9.397, 18.675], [9.599, 10.37, 18.741], [9.426, 5.786, 22.402], [8.066, 8.866, 16.832], [8.13, 4.039, 22.776], [8.18, 9.297, 20.82], [8.846, 1.868, 18.845], [0.078, 0.537, 22.823], [4.335, 5.922, 16.691], [6.766, 0.541, 21.305], [5.872, 1.061, 15.344], [5.65, 2.29, 21.012], [6.761, 7.541, 21.303], [7.815, 3.267, 14.801], [5.886, 2.308, 18.862], [9.445, 3.706, 18.637], [3.743, 6.976, 14.325], [5.924, 5.467, 14.645], [1.886, 2.368, 16.758], [1.358, 2.033, 14.283], [4.586, 8.504, 13.977], [3.7, 10.256, 14.614], [3.08, 1.592, 11.869], [0.472, 8.123, 16.594], [1.091, 1.804, 12.523], [4.936, 0.94, 13.652], [10.479, 6.31, 16.479], [10.178, 4.664, 15.438], [4.309, 8.925, 19.43], [3.453, 10.39, 11.124], [7.66, 1.556, 15.342], [0.002, 8.495, 11.888]]}, "structure_after_r2SCAN": {"cell_angstrom": [10.5, 10.5, 28.0], "elements": "O O O Si O Si O Si O O O Si Si O Si O Si O O Si O O O Si Si O O O Si Si O Si O Si O Si O Si O Si O O Si O Si O O O O Si O O O O O O O O O O Si O Si O Si O O O O O Si O Hf Hf O Hf O O O O O O Hf O Hf Hf O Hf O Hf O O O O O Hf Hf Hf O O Hf O Hf O O O O Hf Hf O O O Hf O O O Hf O O Hf O O O Hf O O O O O O Hf O Hf O O O Hf O O Hf O O Hf O Li O O O O O Ti O O O Li Li Ti O Li Ti Ti O", "tags": "111010011010001111101001000000111001010101100100101101010011110010001110222112122122121111221112111212121121212122121122212221212111212212121221111111111111111111", "positions_angstrom": [[2.473, 5.816, 9.872], [4.621, 0.236, 9.72], [2.094, 10.201, 10.044], [3.048, 6.274, 8.407], [5.682, 5.589, 9.532], [3.704, 4.766, 5.942], [3.866, 1.414, 7.452], [1.634, 8.172, 12.655], [10.089, 9.563, 9.731], [5.513, 8.206, 5.327], [6.64, 4.879, 11.9], [8.765, 9.824, 6.26], [5.03, 0.634, 8.269], [2.208, 0.648, 5.503], [5.214, 4.599, 15.179], [5.512, 9.958, 11.945], [5.624, 7.11, 8.959], [8.093, 8.963, 11.448], [8.527, 1.485, 9.758], [8.962, 6.721, 6.451], [4.274, 5.939, 11.701], [8.94, 5.704, 7.731], [10.147, 10.12, 5.415], [2.693, 5.651, 11.477], [7.987, 1.631, 8.246], [7.657, 6.452, 5.48], [0.04, 3.918, 8.888], [5.44, 9.821, 7.378], [5.764, 9.775, 5.77], [8.961, 4.293, 8.527], [8.057, -0.345, 19.334], [6.49, 8.719, 11.566], [0.523, 1.375, 8.747], [3.611, 1.467, 5.852], [2.461, 5.691, 5.339], [5.356, 4.964, 10.979], [8.666, 0.412, 7.45], [9.166, 1.772, 11.193], [1.766, 6.825, 7.586], [0.858, 10.314, 9.02], [6.324, 6.992, 7.524], [8.384, 4.472, 10.061], [3.233, 2.952, 11.085], [6.371, 1.542, 8.319], [6.106, 6.777, 5.919], [9.625, 0.432, 11.972], [8.414, 3.063, 7.597], [5.112, 5.533, 5.516], [2.963, 8.894, 12.11], [1.471, 6.856, 5.977], [6.157, 8.11, 10.089], [0.143, 2.509, 11.08], [4.819, 0.511, 5.175], [2.455, 4.101, 11.956], [8.879, 8.308, 6.856], [4.728, 3.471, 10.786], [3.632, 4.993, 7.562], [3.628, 3.132, 5.529], [1.788, 6.58, 12.409], [9.029, 4.825, 12.893], [9.605, 9.443, 11.278], [6.305, 7.683, 12.82], [1.202, 9.896, 5.922], [1.726, 8.403, 5.442], [8.116, 4.284, 11.694], [1.096, 9.805, 7.526], [4.09, 7.516, 8.605], [7.354, 10.024, 5.443], [8.086, 2.66, 11.955], [2.398, 2.875, 9.705], [0.807, 2.711, 9.572], [10.402, 6.494, 5.709], [5.275, 8.179, 22.47], [10.532, 8.174, 22.482], [6.422, -0.574, 22.904], [6.804, 6.217, 17.45], [9.381, -0.783, 14.718], [1.495, 1.174, 21.086], [6.212, 7.496, 15.804], [6.747, 4.678, 21.085], [6.418, 2.929, 22.9], [3.623, 9.079, 17.124], [5.271, 4.676, 22.47], [9.278, 1.174, 20.899], [5.648, 9.43, 16.745], [2.613, -0.574, 21.368], [7.982, 2.736, 19.294], [1.912, 8.444, 18.194], [2.611, -0.429, 19.279], [9.246, 4.244, 18.751], [1.498, 8.176, 21.087], [9.273, 4.678, 20.899], [6.63, 8.308, 18.11], [10.062, 6.106, 15.216], [4.217, 3.356, 14.847], [2.607, 6.425, 21.364], [2.418, 2.835, 15.564], [3.698, 1.113, 18.65], [8.146, 6.354, 19.187], [3.981, -0.569, 22.843], [2.571, -0.454, 15.417], [1.175, 6.42, 22.898], [3.811, 4.974, 18.547], [6.417, 6.426, 22.901], [5.463, 6.056, 18.913], [8.247, 4.742, 17.017], [9.236, -0.574, 22.861], [8.833, 4.335, 14.873], [5.272, 1.176, 22.472], [8.929, 0.746, 17.115], [4.02, 4.672, 20.881], [3.324, 3.018, 19.132], [2.609, 2.924, 21.365], [4.026, 8.187, 20.882], [1.573, 8.577, 14.224], [6.753, 8.179, 21.091], [10.334, 8.133, 15.535], [2.619, 4.517, 16.88], [3.978, 2.927, 22.838], [10.529, 1.172, 22.482], [1.492, 4.673, 21.082], [2.689, 6.598, 19.095], [9.232, 6.427, 22.856], [7.863, 2.927, 21.381], [1.174, 2.923, 22.9], [5.45, 0.498, 18.07], [4.025, 1.174, 20.882], [1.06, -0.922, 16.561], [3.978, 6.428, 22.833], [10.748, 5.396, 18.11], [8.724, 8.335, 18.786], [10.56, 9.351, 18.84], [10.527, 4.672, 22.481], [8.968, 7.854, 16.932], [9.231, 2.925, 22.855], [9.281, 8.184, 20.9], [9.78, 0.891, 18.865], [1.179, -0.577, 22.902], [5.245, 4.881, 16.816], [7.867, -0.573, 21.385], [6.692, 0.065, 15.435], [6.752, 1.176, 21.092], [7.862, 6.427, 21.382], [8.76, 2.338, 14.777], [6.901, 1.2, 19.008], [10.533, 2.677, 18.624], [4.485, 5.931, 14.497], [6.78, 4.552, 14.762], [2.912, 1.295, 16.788], [2.027, 1.187, 14.389], [5.24, 7.547, 14.279], [4.453, 9.233, 14.734], [3.171, 1.516, 11.846], [1.475, 7.182, 16.609], [1.188, 1.486, 12.72], [5.657, 0.049, 13.774], [11.442, 5.394, 16.509], [11.115, 3.774, 15.427], [5.376, 7.82, 19.55], [3.606, 10.34, 11.129], [8.479, 0.64, 15.395], [0.184, 8.54, 12.05]]}, "run_times": ["melt and quench of 2 cells with the learned potential PET-MAD, 64 runs (162 atoms): 2,114 to 5,623 s each on 4 vCPUs (AMD EPYC, Intel Xeon).", "r²SCAN relaxation, 128 runs (162 atoms): 72 to 1,006 s each on 16 vCPUs (AMD EPYC, Intel Xeon).", "HSE06 single point, 4 runs (162 atoms): 407 to 1,090 s each on 16 vCPUs (AMD EPYC, Intel Xeon)."]}